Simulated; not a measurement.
{"formula": "ZrO2", "space_group": "P2_1/c", "property": "electronic permittivity and Born charges", "method": {"name": "HSE06 perturbation theory, with the ions held, on the structure from r²SCAN", "program": "dft", "known_error": "In our tests of HSE06 on 19 crystals without moments, the electronic permittivity was typically 2% from the measured one, and at worst 35% too low."}, "notes": ["The indices and the reflectance, at normal incidence, hold well below the gap and above the vibrations, and the polarisability is by Clausius and Mossotti's relation. A single permittivity is a mean over directions, and the single index and the reflectance follow from the mean electronic permittivity. The principal indices are listed lowest first, and the birefringence is their spread.", "Tensors have x along a and y in the plane of a and b, and a Born tensor is that of the atom at its site's listed position, with a row for each direction of the field. An element's sites are numbered in the structure's order.", "The structure's stability wasn't tested in HSE06.", "The remaining notes are on the crystal's structure and ground state.", "The gap in r²SCAN is typically 20 to 30% too narrow, by our tests."], "structure": {"cell": {"a": 5.154, "b": 5.226, "c": 5.332, "beta": 99.41}, "sites": [["Zr", "4e", 0.2239, 0.0422, 0.2903], ["O", "4e", 0.0503, 0.7428, 0.5224], ["O", "4e", 0.4313, 0.1673, 0.6551]], "relaxed_in": "r²SCAN", "starting_structure": "a measured one from the Crystallography Open Database"}, "values": {"electronic_permittivity": 4.53, "refractive_index": 2.13, "principal_refractive_indices": [2.075, 2.152, 2.16], "birefringence": 0.085, "reflectance_below_the_gap": 0.13, "electronic_polarisability_Å3_per_formula_unit": 4.57, "electronic_permittivity_tensor": [[4.61, 0, 0.13], [0, 4.63, 0], [0.13, 0, 4.36]], "born_charges_e": [{"site": "Zr", "mean": 5.23, "tensor": [[5.4, 0.37, 0.21], [0.13, 5.41, -0.16], [0.21, -0.35, 4.87]]}, {"site": "O1", "mean": -2.58, "tensor": [[-2.41, 0.19, -0.01], [0.22, -2.74, 0.37], [-0.03, 0.39, -2.58]]}, {"site": "O2", "mean": -2.65, "tensor": [[-2.98, 1.14, -0.2], [1.36, -2.67, -0.65], [-0.18, -0.68, -2.29]]}]}, "measured": ["Measured on ZrO2 (phase not stated): electronic permittivity 4.8 (from refractive index squared).", "Measured on ZrO2 (phase not stated): electronic permittivity 4.8 (refractive index squared).", "Measured: refractive index 2.13 (monoclinic, at 589 nm).", "Measured: refractive index 2.15 (monoclinic).", "Measured: refractive index 2.2 (baddeleyite, at 589 nm).", "Measured: size of the birefringence 0.07 (baddeleyite, greatest minus least index).", "Measured: size of the birefringence 0.07 (baddeleyite, single crystal, at 589 nm)."], "ground_state": {"method": "r²SCAN", "program": "dft", "energy_above_hull_meV_per_atom": 0, "magnetic_order": "none"}, "run_times": {"this_property": ["HSE06 single point (12 atoms, 3×3×3 k-mesh): 29 s on 16 vCPUs (Intel Xeon).", "HSE06 DFPT permittivity and Born charges with their ground state (12 atoms, 3×3×3 k-mesh, 4×4×4 k-mesh for the field's response in a reduced basis, 3×3×3 k-mesh for the exact exchange in that response): 14 min on 16 vCPUs (AMD EPYC).", "Together these used 3.8 vCPU-hours."]}}